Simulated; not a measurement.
{"formula": "K2Zn5As4", "space_group": "Cmcm", "property": "orbital make-up of the electronic states", "method": {"name": "r²SCAN, with Löwdin's projections of the states", "program": "our DFT code", "known_error": "In our tests on 61 crystals, our DFT code and VASP agreed within 0.05 eV on a centre and 1 point on a share nine times in ten, but another choice of orbitals often changes a share by 10 to 60% of itself, and typically moves a centre by 0.1 eV, or by 0.3 for an early metal's d and 0.7 for a metal's p."}, "notes": ["Our DFT code projects the states on free atoms' orbitals, made orthogonal by Löwdin's method, and our own script averages over energy, so counts and shares are approximate.", "A shell's centre is the mean energy of the middle 80% of its filled states, over all its element's atoms, and its marks are the means around their 10% and 90% points. Its count includes its share of the bonds, so a formally empty shell has one too.", "In our tests against measurement (in arXiv:1505.05245 and arXiv:2007.11150), r²SCAN put the d states of Zn and Cd 1.6 to 3.2 eV too high.", "Energies are from the valence-band top, and states are counted down to −17 eV. A shell may have gaps between its marks, so its centre is a mean and needn't be a level. Weight in a distant band can pull a mark far out, and the centre too.", "The shares of the highest filled and the lowest empty state are means over any states that are degenerate with them. Those within 0.3 eV can differ, since a flatter band nearby can outweigh that state."], "caution": "Some of these results are doubtful; see the notes after them.", "values": {"filled_shells": {"K 3p": {"electrons_per_atom": 6.0, "centre_eV": -14.76, "lower_mark_eV": -14.9, "upper_mark_eV": -14.7}, "Zn 3d": {"electrons_per_atom": 10.0, "centre_eV": -7.32, "lower_mark_eV": -7.6, "upper_mark_eV": -7.0}, "As 4s": {"electrons_per_atom": 1.8, "centre_eV": -10.82, "lower_mark_eV": -12.0, "upper_mark_eV": -5.6}, "As 4p": {"electrons_per_atom": 4.7, "centre_eV": -2.64, "lower_mark_eV": -6.0, "upper_mark_eV": -0.8}}, "shares_within_0.3_eV_of_the_valence_band_top_percent": {"As 4p": 90, "Zn 3d": 5, "the rest": 5}, "shares_within_0.3_eV_of_the_conduction_band_bottom_percent": {"As 4s": 11, "As 4p": 10, "Zn 3d": 1, "the rest": 78}, "shares_of_the_highest_filled_state_percent": {"As 4p": 91, "Zn 3d": 5, "the rest": 4}, "shares_of_the_lowest_empty_state_percent": {"As 4s": 14, "As 4p": 1, "the rest": 85}}, "structure": {"cell": {"a": 11.55, "b": 7.048, "c": 11.606}, "sites": [["K", "8e", 0.2146, 0, 0], ["Zn", "4c", 0, 0.0088, 0.25], ["Zn", "8f", 0, 0.3455, 0.6081], ["Zn", "8g", 0.1436, 0.3889, 0.25], ["As", "8f", 0, 0.2774, 0.0988], ["As", "8g", 0.158, 0.7592, 0.25]], "relaxed_in": "r²SCAN", "starting_structure": "a measured one from the Crystallography Open Database"}, "ground_state": {"method": "r²SCAN", "program": "our DFT code", "energy_above_hull_meV_per_atom": 2, "magnetic_order": "none"}, "notes_on_the_results": {"notes": ["The highest energy at which K 3p holds most of the states is −14.59 eV, and the next band begins 2.05 eV above that.", "The rest of the states lies in shells that aren't named, such as most elements' outer s, or in no orbital, as between the atoms. At the conduction-band bottom it is so large that the named shells are a poor description. Most metals' empty p shells aren't projected on, so their neighbours' counts and shares take in part of that weight.", "The remaining notes are on the crystal's structure and ground state.", "At its size, the gap in r²SCAN is typically 20 to 40% too narrow, by our tests, and can be under half the real one."]}, "run_times": {"this_property": ["Our DFT code, r²SCAN single point with density of states (22 atoms, 75 k-points, 405-point k-mesh for the density of states): 45 s on 16 vCPUs (AMD EPYC)."]}}